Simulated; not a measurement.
{"formula": "Li2TlReBr8", "space_group": "P-1", "property": "band gap", "method": {"name": "HSE06, without phonons or spin–orbit coupling", "program": "dft", "known_error": "In our one test on a magnet of a 4d or 5d metal HSE06's gap was about 2 eV wider than the measured one, and in 44 magnetic insulators of 3d metals it missed by 0.7 eV on average."}, "notes": ["Whether the gap is direct is judged in the zone of the magnetic cell, which is twice as large as the crystal's primitive cell and folds its bands.", "Spin–orbit coupling, which is left out, may change this gap.", "The remaining notes are on the crystal's structure and ground state.", "The magnetic orders were compared without spin–orbit coupling, which is strong on Re, and can change which is lowest.", "r²SCAN+rVV10 can choose the wrong magnetic order, or give one to a crystal that really has none."], "structure": {"cell": {"a": 6.62, "b": 6.596, "c": 8.393, "alpha": 69.35, "beta": 88.87, "gamma": 78.87}, "sites": [["Li", "2i", 0.4694, 0.3127, 0.1907], ["Tl", "1a", 0, 0, 0], ["Re", "1b", 0, 0, 0.5], ["Br", "2i", 0.0805, 0.2688, 0.2173], ["Br", "2i", 0.1307, 0.2162, 0.652], ["Br", "2i", 0.3508, 0.7646, 0.5244], ["Br", "2i", 0.4167, 0.7298, 0.0814]], "relaxed_in": "r²SCAN+rVV10", "starting_structure": "a calculated one from the Alexandria database"}, "values": {"band_gap_eV": 0.61, "gap_type": "indirect", "least_direct_gap_eV": 0.67, "band_gap_with_spin_orbit_eV": null}, "ground_state": {"method": "r²SCAN+rVV10", "program": "dft", "energy_above_hull_meV_per_atom": 65, "band_gap_eV": 0.19, "band_gap_with_spin_orbit_eV": 0.17, "magnetic_order": "antiferromagnetic"}, "notes_on_the_results": {"notes": ["HSE06 with spin–orbit coupling isn't set up here for magnets. The change that the coupling makes in r²SCAN+rVV10 would leave a gap of 0.59 eV, but what it does to this partly filled shell there needn't hold in HSE06."]}, "run_times": {"this_property": ["HSE06 single point with band energies, 3 runs (24 atoms, 12 k-points, spin-polarised): from 44 s (bands at 6 k-points) to 53 s (bands at 7 k-points) on 32 vCPUs (Intel Xeon), summing to 2.4 min.", "PBEsol+U single point, 6 runs (24 atoms, 6 k-points, spin-polarised): 8 to 13 s each on 4 vCPUs (Intel Xeon), summing to 66 s.", "PBEsol+U search for the lowest filling of the orbitals (24 atoms, 6 k-points, spin-polarised, light settings): 27 s on 4 vCPUs (Intel Xeon).", "Together these used 84 vCPU-minutes."]}}